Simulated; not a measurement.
{"series": "Knocking atoms off GaN(10-10), with one OH on each top Ga and one H on each top N, along the normal", "what_changes": "the kicked atoms", "about": "These values are gathered from the members' own records, and the series may have further members that aren't given here. A pair of members is compared in the methods that have both. The methods disagree on it if two put it in opposite orders, each by more than any stated margin, and it's otherwise too close to tell if one is within that margin. Signs are counted likewise. A percentage is null where the mean size is within the margin. Agreement between methods doesn't show that they're right.", "quantities": [{"quantity": "the least kick that takes it off, in eV", "methods_and_checks": ["Molecular dynamics in r²SCAN in VASP, on few k-points, with each threshold found to within 3%. Where surfaces are compared, each has one site, chosen for its few bonds to the host, and beside a foreign atom if any is. It needn't be the easiest site. A group's atoms all get the same velocity, and the threshold for a recoil of just one of them could be quite different. A sample was searched again in other functionals. Three thresholds in r²SCAN were checked against electron-beam damage. A threshold's largest part is the energy to free an atom, which was checked by 24 elements' cohesive energies, without zero-point or spin–orbit terms. In r²SCAN those are a mean of 0.36 eV (6%) off, and the differences between elements 0.51 eV (25%), of which 94% have the right sign. The three thresholds meet the marks that were set beforehand, and those differences miss theirs, of 20%. Neither check has a surface of this sort, so it's unchecked."], "members": [{"member": "Ga(OH) from atom 84, with 3 bonds to N", "r²SCAN": 11.7}, {"member": "NH from atom 90, with 3 bonds to Ga", "r²SCAN": 8.2}, {"member": "OH from atom 96, with 1 bond to Ga", "r²SCAN": 5.12}]}, {"quantity": "the frozen removal energy, in eV", "methods_and_checks": ["In VASP, on few k-points. The energy to take the kicked atoms far away with every atom frozen, theirs and the slab's, as single points on the r²SCAN structure. The slab and the free atoms are each neutral, and each the lowest that a few starting spins led to. The other methods start from r²SCAN's electronic states, and only rVV10 has long-range dispersion. Nothing relaxes, so it's more than a desorption energy. It can't be measured."], "members": [{"member": "Ga(OH) from atom 84, with 3 bonds to N", "r²SCAN": 7.36, "r²SCAN+rVV10": 7.71, "PBEsol": 7.39, "RPBE": 5.83, "HSE06": 7.49}, {"member": "NH from atom 90, with 3 bonds to Ga", "r²SCAN": 6.57, "r²SCAN+rVV10": 6.72, "PBEsol": 6.9, "RPBE": 5.74, "HSE06": 6.54}, {"member": "OH from atom 96, with 1 bond to Ga", "r²SCAN": 4.92, "r²SCAN+rVV10": 5.02, "PBEsol": 5.22, "RPBE": 4.53, "HSE06": 4.89}], "agreement": {"margin": 0.1, "all methods": {"on_each_member's_sign": {"agree": 3, "disagree": 0}, "on_each_pair's_order": {"agree": 2, "disagree": 0, "too_close_to_tell": 1}}, "r²SCAN+rVV10 against r²SCAN": {"on_each_member's_sign": {"agree": 3, "disagree": 0}, "on_each_pair's_order": {"agree": 3, "disagree": 0}, "mean_difference": 0.2, "mean_absolute_difference_as_percent_of_the_mean_size": 3.2, "mean_absolute_difference_in_changes_between_members_as_percent_of_their_mean_size": 10.2}, "PBEsol against r²SCAN": {"on_each_member's_sign": {"agree": 3, "disagree": 0}, "on_each_pair's_order": {"agree": 3, "disagree": 0}, "mean_difference": 0.22, "mean_absolute_difference_as_percent_of_the_mean_size": 3.5, "mean_absolute_difference_in_changes_between_members_as_percent_of_their_mean_size": 12.3}, "RPBE against r²SCAN": {"on_each_member's_sign": {"agree": 3, "disagree": 0}, "on_each_pair's_order": {"agree": 2, "disagree": 0, "too_close_to_tell": 1}, "mean_difference": -0.917, "mean_absolute_difference_as_percent_of_the_mean_size": 14.6, "mean_absolute_difference_in_changes_between_members_as_percent_of_their_mean_size": 46.7}, "HSE06 against r²SCAN": {"on_each_member's_sign": {"agree": 3, "disagree": 0}, "on_each_pair's_order": {"agree": 3, "disagree": 0}, "mean_difference": 0.0233, "mean_absolute_difference_as_percent_of_the_mean_size": 1.0, "mean_absolute_difference_in_changes_between_members_as_percent_of_their_mean_size": 6.6}}}]}